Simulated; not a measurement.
{"formula": "AgMgVO4", "space_group": "Pnma", "property": "relaxed structure and formation energy", "method": {"name": "r²SCAN", "program": "dft", "known_error": "On oxides and halides in our tests, it missed measured formation enthalpies by 0.07 eV per atom and volumes by 1% on average. Its competing phases and elements may have used any of our builds. Put on one zero, their energies agreed within 0.13 meV per atom in nine of ten, but about one magnetic run in fifty ended in another state."}, "notes": ["A learned potential took the relaxation's first steps, and DFT finished it. No distortion of lower symmetry was looked for, except any that an order of spins or orbitals brings, so the crystal may be unstable against one.", "The hull is built from a list of measured and predicted phases of these elements, in the same method. Most of those were relaxed by a learned potential and then loosely by DFT, which in a few left the potential's cell as it was.", "In our tests the cohesive energies of 22 transition metals missed by 0.4 eV per atom on average, and a compound carries its elements' errors in proportion.", "A label such as O1 counts that element's sites, in the structure's order.", "The formation energy is relative to fcc Ag, hcp Mg, bcc V and O₂ molecules.", "Our list of phases has no other structure of this formula, so none was compared.", "r²SCAN puts Cu's and Ag's filled d levels too high, so such a compound's gap is typically 0.8 to 1.5 eV too narrow, and can close."], "values": {"formation_energy_eV_per_atom": -2.227, "energy_above_hull_meV_per_atom": 11, "cohesive_energy_eV_per_atom": 5.17, "band_gap_eV": 2.64, "gap_is_direct": false, "least_direct_gap_eV": 2.73, "density_g_per_cm3": 4.9, "volume_Å3_per_atom": 11.97, "magnetic_order": "none", "dimensions_of_bonding": 3, "is_polar": false, "nearest_neighbours_Å": {"V–O": 1.69, "Mg–O": 2.03, "Ag–O": 2.28}, "neighbours": {"Ag": "10 O (4 at 2.28 to 2.48 and 6 at 2.94 to 3.07 Å) and 2 V at 2.99 and 3.10 Å", "Mg": "6 O (2 at 2.03, 2 at 2.12 and 2 at 2.30 Å) [MgO₆ octahedron, uneven bonds, angles 77 to 103°]", "V": "4 O (2 at 1.69, 1 at 1.74 and 1 at 1.77 Å) and 2 Ag at 2.99 and 3.10 Å [VO₄ tetrahedron, angles 104 to 116°]", "O1": "1 V at 1.77 Å, 2 Mg at 2.12 Å and 1 Ag at 2.34 Å", "O2": "1 V at 1.74 Å, 2 Mg at 2.30 Å and 2 Ag at 2.48 and 2.94 Å", "O3": "1 V at 1.69 Å, 1 Mg at 2.03 Å and 3 Ag (1 at 2.28, 1 at 2.98 and 1 at 3.07 Å)"}, "shortest_distances_of_other_pairs_Å": {"Mg–Mg": 3.35, "Ag–Mg": 3.44, "Mg–V": 3.46}, "lowest_mixture_of_other_formulas": [{"formula": "Mg3V2O8", "space_group": "Cmce", "share_of_atoms": 0.619, "formation_energy_eV_per_atom": -2.839, "structure_is_from": "the Materials Project"}, {"formula": "Ag3VO4", "space_group": "C2/c", "share_of_atoms": 0.381, "formation_energy_eV_per_atom": -1.264, "structure_is_from": "the Materials Project"}], "energy_above_that_mixture_meV_per_atom": 11}, "structure": {"cell": {"a": 9.408, "b": 6.705, "c": 5.315}, "sites": [["Ag", "4c", 0.1507, 0.25, 0.4973], ["Mg", "4a", 0, 0, 0], ["V", "4c", 0.3218, 0.25, 0.023], ["O", "4c", 0.1348, 0.25, 0.0584], ["O", "4c", 0.3841, 0.25, 0.7141], ["O", "8d", 0.1144, 0.5516, 0.6833]], "relaxed_in": "r²SCAN", "before_relaxation": {"source": "a calculated one from the Materials Project", "space_group": "Pnma", "cell": {"a": 9.58, "b": 6.817, "c": 5.398}, "sites": [["Ag", "4c", 0.1499, 0.25, 0.4985], ["Mg", "4a", 0, 0, 0], ["V", "4c", 0.3205, 0.25, 0.0247], ["O", "4c", 0.1326, 0.25, 0.0598], ["O", "4c", 0.3839, 0.25, 0.7157], ["O", "8d", 0.1152, 0.5507, 0.6862]]}}, "notes_on_the_results": {"notes": ["Through its 10 O, Ag shares faces with 2 Mg and 2 V, edges with 4 Ag, 4 Mg and 1 V, and corners with 8 Ag and 2 V. Through its 6 O, Mg shares faces with 2 Ag, edges with 4 Ag and 2 Mg, and corners with 6 V. Through its 4 O, V shares faces with 2 Ag, an edge with 1 Ag, and corners with 2 Ag and 6 Mg.", "The relaxed crystal is itself among the listed phases, one from the Materials Project, and the Materials Project or the COD lists a sample in its space group.", "No moments survive from a start with parallel spins.", "The band gap is indirect, from a point near k = (0, 0.5, 0.4) to Γ. The least direct gap lies at the zone-boundary point k = (0, 0.5, 0.5). Here k is in the reciprocal axes of the conventional cell."]}, "run_times": {"relaxation_and_ground_state": ["The learned potential PET-OMat, first guess at the structure, which DFT may not use (28 atoms): 11 s on 4 vCPUs (AMD EPYC).", "r²SCAN single point (28 atoms, 36 k-points, spin-polarised): 22 s on 4 vCPUs (AMD EPYC).", "r²SCAN single point (28 atoms, 120 k-points): 11 s on 16 vCPUs (AMD EPYC).", "r²SCAN relaxation (28 atoms, 36 k-points, 6 steps): 9 s on 16 vCPUs (AMD EPYC).", "r²SCAN single point with band energies, 3 runs (28 atoms, 36 k-points): from 8 s (bands at 61 k-points) to 9 s (bands at 17 k-points) on 16 vCPUs (AMD EPYC), summing to 25 s.", "r²SCAN single point with band energies (28 atoms, 36 k-points, bands at 7 k-points): 14 s on 4 vCPUs (AMD EPYC).", "Together these used 15 vCPU-minutes."]}}